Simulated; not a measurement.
{"formula": "Ca2MgZn3Ga4", "space_group": "P-4m2", "property": "electric field gradients and quadrupole couplings", "method": {"name": "r²SCAN", "program": "dft", "known_error": "In our tests on 74 crystals, 83 quadrupole couplings of various elements lay typically 10% from the measured ones, and within 25% four times in five, though small ones can be far off."}, "notes": ["The gradients are for atoms at rest. Vzz is the tensor's principal value of largest size. A coupling is the size of eQVzz/h, for the isotope's tabulated quadrupole moment Q (Stone, IAEA, INDC(NDS)-0833, 2021). A site's number counts its element's sites in the structure's order."], "caution": "Some of these results are doubtful; see the notes after them.", "structure": {"cell": {"a": 4.17, "c": 11.262}, "sites": [["Ca", "2g", 0, 0.5, 0.2602], ["Mg", "1a", 0, 0, 0], ["Zn", "1b", 0.5, 0.5, 0], ["Zn", "2g", 0, 0.5, 0.6346], ["Ga", "1c", 0.5, 0.5, 0.5], ["Ga", "1d", 0, 0, 0.5], ["Ga", "2g", 0, 0.5, 0.8529]], "relaxed_in": "r²SCAN", "starting_structure": "a calculated one from the Alexandria database"}, "values": {"sites": {"Ca": {"Vzz_1e21_V_per_m2": 1.29, "asymmetry": 0.45, "isotope": "43Ca", "quadrupole_coupling_size_MHz": 1.28, "highest_NQR_line_MHz": 0.268}, "Mg": {"Vzz_1e21_V_per_m2": -0.64, "asymmetry": 0.0, "isotope": "25Mg", "quadrupole_coupling_size_MHz": 3.1, "highest_NQR_line_MHz": 0.93}, "Zn1": {"Vzz_1e21_V_per_m2": -0.95, "asymmetry": 0.0, "isotope": "67Zn", "quadrupole_coupling_size_MHz": 2.81, "highest_NQR_line_MHz": 0.844}, "Zn2": {"Vzz_1e21_V_per_m2": -2.23, "asymmetry": 0.03, "isotope": "67Zn", "quadrupole_coupling_size_MHz": 6.58, "highest_NQR_line_MHz": 1.97}, "Ga1": {"Vzz_1e21_V_per_m2": -5.31, "asymmetry": 0.0, "Vzz_axis": "along c", "isotope": "69Ga", "quadrupole_coupling_size_MHz": 22.0, "highest_NQR_line_MHz": 11.0}, "Ga2": {"Vzz_1e21_V_per_m2": -5.44, "asymmetry": 0.0, "Vzz_axis": "along c", "isotope": "69Ga", "quadrupole_coupling_size_MHz": 22.5, "highest_NQR_line_MHz": 11.3}, "Ga3": {"Vzz_1e21_V_per_m2": -3.8, "asymmetry": 0.56, "Vzz_axis": "along c (towards a neighbouring Zn)", "isotope": "69Ga", "quadrupole_coupling_size_MHz": 15.7, "highest_NQR_line_MHz": 8.26}}}, "ground_state": {"method": "r²SCAN", "program": "dft", "energy_above_hull_meV_per_atom": 49, "magnetic_order": "none"}, "notes_on_the_results": {"notes": ["At Ga2, a coarser mesh of k-points changes the gradient by 6%.", "By Löwdin's projections, Ga1's p orbital along the axis of Vzz holds 1.09 electrons, and the two across it 0.79 each on average; Ga2's p orbital along the axis of Vzz holds 1.08 electrons, and the two across it 0.79 each on average; Ga3's p orbital along the axis of Vzz holds 1.16 electrons, and the two across it 1.04 each on average. These counts move charge from anions to cations, so they compare only between sites with like neighbours, and to about 0.03 electron. In our tests such counts followed large changes of a gradient, but not always those of about 10%.", "At Ca, Mg, Zn1 and Zn2, a coarser mesh of k-points may change the gradient by up to a quarter, or by 0.04 × 10²¹ V/m² where it is small."]}, "run_times": {"this_property": ["r²SCAN single point with electric field gradients (10 atoms, 1,960 k-points): 25 s on 16 vCPUs (AMD EPYC).", "r²SCAN single point with electric field gradients (10 atoms, 968 k-points): 55 s on 4 vCPUs (AMD EPYC).", "r²SCAN single point (10 atoms, 432 k-points): 31 s on 4 vCPUs (AMD EPYC).", "Together these used 12 vCPU-minutes."]}}